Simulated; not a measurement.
{"formula": "RbAuI2", "space_group": "R-3m", "property": "electric field gradients and quadrupole couplings", "method": {"name": "r²SCAN+rVV10", "program": "dft", "known_error": "These runs use's own PAW data, which differ from the ground state's."}, "notes": ["The gradients are for atoms at rest. Vzz is the tensor's principal value of largest size. A coupling is the size of eQVzz/h, for the isotope's tabulated quadrupole moment Q (Stone, IAEA, INDC(NDS)-0833, 2021).", "Spin–orbit coupling is left out, which can move the gradients at and beside Au and I. In our tests it moved some heavy elements' by next to nothing, and Bi's in Bi₂Se₃ by over half.", "The remaining notes are on the crystal's structure and ground state.", "In our tests on compounds of Rh, Ir, Pd, Pt or Au with oxygen or a halogen, the gap in r²SCAN+rVV10 was typically 30 to 50% narrower than HSE06's, which may itself be too wide.", "With spin–orbit coupling a gap in r²SCAN+rVV10 is usually too narrow, so it needn't be nearer the real one than the gap without."], "structure": {"cell": {"a": 5.75, "c": 24.418}, "sites": [["Rb", "3a", 0, 0, 0], ["Au", "3b", 0, 0, 0.5], ["I", "6c", 0, 0, 0.3955]], "relaxed_in": "r²SCAN+rVV10", "starting_structure": "a calculated one from the Alexandria database"}, "values": {"sites": {"Rb": {"Vzz_1e21_V_per_m2": 2.07, "asymmetry": 0.0, "isotope": "87Rb", "quadrupole_coupling_size_MHz": 6.69, "highest_NQR_line_MHz": 3.34}, "Au": {"Vzz_1e21_V_per_m2": -38.9, "asymmetry": 0.0, "Vzz_axis": "along c (towards a neighbouring I)", "isotope": "197Au", "quadrupole_coupling_size_MHz": 514, "highest_NQR_line_MHz": 257}, "I": {"Vzz_1e21_V_per_m2": 48.2, "asymmetry": 0.0, "isotope": "127I", "quadrupole_coupling_size_MHz": 801, "highest_NQR_line_MHz": 240}}}, "ground_state": {"method": "r²SCAN+rVV10", "program": "dft", "energy_above_hull_meV_per_atom": 169, "magnetic_order": "none"}, "notes_on_the_results": {"notes": ["By Löwdin's projections in the DFT code, Au's d orbitals hold 9.81 electrons, and dxy + dx²−y² − (dxz + dyz)/2 − dz² is +0.18, with z along the axis of Vzz. These counts move charge from anions to cations, so they compare only between sites with like neighbours, and to about 0.03 electron. A positive imbalance makes Vzz more positive, but uneven p orbitals, which aren't counted, often outweigh it.", "The gradient at Au is less sure than the known error says. Those of linear gold(I) were 11 to 38% too small, and those of square-planar gold(III) up to 1.9 mm/s off, most of all where the measured one is near zero.", "The remaining notes are on the crystal's structure and ground state.", "Another structure of this formula, one from our own calculations in space group I4/mcm, lies 127 meV per atom below the crystal."]}, "run_times": {"this_property": ["r²SCAN+rVV10 single point with electric field gradients (4 atoms, 196 k-points): 4 s on 4 vCPUs (AMD EPYC).", "r²SCAN+rVV10 single point (4 atoms, 196 k-points): 20 s on 4 vCPUs (Intel Xeon).", "Together these used 96 vCPU-seconds."]}}